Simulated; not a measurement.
{"formula": "FrNa3Li12Ge4O16", "space_group": "I4/m", "property": "relaxed structure and formation energy", "method": {"name": "r²SCAN", "program": "dft", "known_error": "On oxides and halides in our tests, it missed measured formation enthalpies by 0.07 eV per atom and volumes by 1% on average."}, "notes": ["A learned potential took the relaxation's first steps, and DFT finished it. No distortion of lower symmetry was looked for, except any that an order of spins or orbitals brings, so the crystal may be unstable against one.", "The values with spin–orbit coupling rest on a further run, with no atom moved. All the others leave it out.", "The hull is built from a list of measured and predicted phases of these elements, in the same method. Most of those were relaxed by a learned potential and then loosely by DFT, which in a few left the potential's cell as it was.", "A label such as Na1 counts that element's sites, in the structure's order.", "Our list of phases has no other structure of this formula, so none was compared.", "Nearly all the compounds of Fr from which the hull is built are copies of like elements' compounds, so a missing competing phase is likelier than usual.", "Francium has no stable isotope, so this crystal is radioactive.", "The gap in r²SCAN is typically 20 to 30% too narrow, by our tests."], "values": {"formation_energy_eV_per_atom": -2.066, "energy_above_hull_meV_per_atom": 6, "band_gap_eV": 4.63, "gap_is_direct": false, "least_direct_gap_eV": 4.68, "density_g_per_cm3": 3.77, "volume_Å3_per_atom": 11.27, "magnetic_order": "none", "formation_energy_with_spin_orbit_eV_per_atom": -2.066, "band_gap_with_spin_orbit_eV": 4.63, "least_direct_gap_with_spin_orbit_eV": 4.69, "dimensions_of_bonding": 3, "is_polar": false, "nearest_neighbours_Å": {"Ge–O": 1.75, "Li–O": 1.89, "Na–O": 2.54, "Fr–O": 3.01}, "neighbours": {"Fr": "8 O at 3.01 Å [FrO₈ cube; 4 more O at 3.73 Å]", "Na1": "8 O at 2.82 Å [NaO₈ cube]", "Na2": "8 O (4 at 2.54 and 4 at 2.79 Å) [NaO₈ cube]", "Li1 and Li2": "4 O at 1.89 to 2.21 Å [LiO₄, with angles of 83 to 122°]", "Ge": "4 O (1 at 1.75, 2 at 1.76 and 1 at 1.78 Å) [GeO₄ tetrahedron, angles 105 to 113°]", "O1 and O2": "1 Ge at 1.75 to 1.78 Å, 3 Li at 1.89 to 2.00 Å and 2 Na at 2.54 to 2.79 Å", "O3": "1 Ge at 1.76 Å, 3 Li (1 at 1.92, 1 at 2.06 and 1 at 2.21 Å), 1 Na at 2.82 Å and 1 Fr at 3.01 Å"}, "shortest_distances_of_other_pairs_Å": {"Li–Ge": 2.65, "Li–Li": 2.68, "Na–Li": 3.03, "Na–Ge": 3.06, "Fr–Na": 3.25, "Na–Na": 3.25, "Fr–Li": 3.3}, "lowest_mixture_of_other_formulas": [{"formula": "NaLi3GeO4", "space_group": "I4_1/a", "share_of_atoms": 0.75, "formation_energy_eV_per_atom": -2.084, "structure_is_from": "the Materials Project"}, {"formula": "Li4GeO4", "space_group": "Cmcm", "share_of_atoms": 0.125, "formation_energy_eV_per_atom": -2.148, "structure_is_from": "the Materials Project"}, {"formula": "Fr2Li2GeO4", "space_group": "P-1", "share_of_atoms": 0.125, "formation_energy_eV_per_atom": -1.923, "structure_is_by_analogy": true}], "energy_above_that_mixture_meV_per_atom": 6}, "structure": {"cell": {"a": 11.169, "c": 6.506}, "sites": [["Fr", "2a", 0, 0, 0], ["Na", "2b", 0, 0, 0.5], ["Na", "4d", 0, 0.5, 0.25], ["Li", "8h", 0.079, 0.2849, 0], ["Li", "16i", 0.102, 0.7647, 0.2558], ["Ge", "8h", 0.2172, 0.5821, 0], ["O", "8h", 0.0946, 0.68, 0], ["O", "8h", 0.1615, 0.433, 0], ["O", "16i", 0.0916, 0.1956, 0.2759]], "relaxed_in": "r²SCAN", "before_relaxation": {"source": "a guess, made by putting other elements into another crystal's structure, with its cell estimated from like compounds, by learned potentials and a fit to DFT's volumes", "space_group": "I4/m", "cell": {"a": 11.163, "c": 6.471}, "sites": [["Fr", "2a", 0, 0, 0], ["Na", "2b", 0, 0, 0.5], ["Na", "4d", 0, 0.5, 0.25], ["Li", "8h", 0.0796, 0.2838, 0], ["Li", "16i", 0.1003, 0.7666, 0.2552], ["Ge", "8h", 0.2178, 0.5822, 0], ["O", "8h", 0.0957, 0.6811, 0], ["O", "8h", 0.1611, 0.4331, 0], ["O", "16i", 0.0902, 0.1942, 0.2745]]}}, "notes_on_the_results": {"notes": ["Through its 8 O, Na1 shares edges with 8 Li and 4 Ge, and corners with 8 Li. Through its 8 O, Na2 shares faces with 2 Na, edges with 8 Li and 4 Ge, and corners with 8 Li. Through its 4 O, Li1 shares edges with 2 Na and 2 Li, and corners with 2 Na, 4 Li (Li–O–Li 96 to 105°) and 4 Ge. Through its 4 O, Li2 shares edges with 2 Na, 1 Li and 1 Ge, and corners with 2 Na, 6 Li (Li–O–Li 96 to 157°) and 2 Ge. Through its 4 O, Ge shares edges with 3 Na and 2 Li, and corners with 8 Li. That count leaves out Fr.", "The formation energy is relative to bcc Fr (a calculated form, as the solid has never been made), bcc Na, bcc Li, diamond Ge and O₂ molecules.", "The relaxed crystal is itself among the listed phases, one built by analogy with a form of CsNa₃Li₁₂Ge₄O₁₆.", "No moments survive from a start with parallel spins.", "The band gap is indirect, from a point near k = (0, 0, 0.32) to Γ. The least direct gap lies at Γ. Here k is in the reciprocal axes of the conventional cell."]}, "run_times": {"relaxation_and_ground_state": ["The learned potential PET-MAD, first guess at the structure, which DFT may not use (36 atoms): 17 s on 4 vCPUs (Intel Xeon).", "r²SCAN single point, 2 runs (36 atoms): 29 s (3×3×3 k-mesh) and 2.1 min (24 k-points, spin-polarised) on 4 vCPUs (Intel Xeon).", "r²SCAN single point (36 atoms, 96 k-points): 13 s on 16 vCPUs (Intel Xeon).", "r²SCAN relaxation (36 atoms, 24 k-points, 9 steps): 1.9 min on 16 vCPUs (Intel Xeon).", "r²SCAN single point with band energies, 2 runs (36 atoms, 24 k-points): 12 s (bands at 15 k-points) and 21 s (bands at 38 k-points) on 16 vCPUs (Intel Xeon).", "r²SCAN single point with band energies (36 atoms, 24 k-points, bands at 9 k-points): 40 s on 4 vCPUs (Intel Xeon).", "r²SCAN+SOC single point with band energies (36 atoms, 3×3×3 k-mesh, bands at 10 k-points): 1.9 min on 16 vCPUs (Intel Xeon).", "Together these used 86 vCPU-minutes."]}}